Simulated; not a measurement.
{"formula": "CaYAgTe3", "space_group": "Cmcm", "property": "spin–orbit splittings at the band edges", "method": {"name": "r²SCAN with spin–orbit coupling", "program": "dft", "known_error": "In our tests on 11 semiconductors with no atom heavier than tellurium, r²SCAN's split-off energies were typically 5% under the measured ones (in Carrier and Wei, arXiv:cond-mat/0403409), while its gaps are usually too narrow, and its spin splittings have had only one test against measurement (Sakano et al., arXiv:1205.3005)."}, "notes": ["The bands, and so the gap, were made self-consistent with spin–orbit coupling, with no atom moved.", "The crystal has an inversion, which with time reversal keeps every level twofold, so no band's spins are split.", "Coordinates of k are in the reciprocal axes of the conventional cell.", "The remaining notes are on the crystal's structure and ground state.", "r²SCAN+rVV10 puts Cu's and Ag's filled d levels too high, so such a compound's gap is typically 0.6 to 1.1 eV too narrow, and can close.", "With spin–orbit coupling a gap in r²SCAN+rVV10 is usually too narrow, so it needn't be nearer the real one than the gap without."], "caution": "Some of these results are doubtful; see the notes after them.", "values": {"r²SCAN_gap_without_the_coupling_eV": 1.01, "r²SCAN_gap_with_the_coupling_eV": 0.81, "valence_top_at": "Γ", "conduction_bottom_at": "zone-boundary point k = (0, 1, 0)", "valence_spin_splitting_meV": 0, "valence_spin_splitting_coefficient_α_eV_Å": 0, "conduction_spin_splitting_meV": 0, "conduction_spin_splitting_coefficient_α_eV_Å": 0}, "structure": {"cell": {"a": 4.303, "b": 14.41, "c": 11.321}, "sites": [["Ag", "4c", 0, 0.4754, 0.25], ["Ca", "4c", 0, 0.7655, 0.25], ["Y", "4a", 0, 0, 0], ["Te", "4c", 0, 0.099, 0.25], ["Te", "8f", 0, 0.3542, 0.0611]], "relaxed_in": "r²SCAN+rVV10", "starting_structure": "a calculated one from the Alexandria database"}, "ground_state": {"method": "r²SCAN+rVV10", "program": "dft", "energy_above_hull_meV_per_atom": 27, "magnetic_order": "none"}, "notes_on_the_results": {"notes": ["Without the coupling, the valence edge at Γ has three levels within 337 meV. With it, the second pair of levels there lies 172 meV lower than the first, and the third 769 meV lower. The closest fit to one threefold level has a split-off energy of 632 meV. That doesn't count as a value, since levels so far apart may be unrelated, and fit by chance.", "Without the coupling, the conduction edge isn't a threefold level that lies clear of the other bands, so it gets no split-off energy."]}, "run_times": {"this_property": ["r²SCAN single point, 2 runs (12 atoms): 7 s (24 k-points) and 18 s (108 k-points) on 4 vCPUs (AMD EPYC).", "r²SCAN single point with band energies (12 atoms, 24 k-points, bands at 57 k-points): 7 s on 16 vCPUs (AMD EPYC).", "r²SCAN single point with band energies (12 atoms, 24 k-points, bands at 8 k-points): 26 s on 4 vCPUs (Intel Xeon).", "r²SCAN+SOC single point with band energies (12 atoms, 24 k-points, with a search for the band edges over many further k-points): 18 s on 16 vCPUs (AMD EPYC).", "Together these used 10 vCPU-minutes."]}}